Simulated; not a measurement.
{"formula": "Rb5PdAuO2", "space_group": "P4/mmm", "property": "optical response and colour of a metal", "method": {"name": "r²SCAN+rVV10", "program": "dft", "known_error": "In our tests on 21 metals, its reflectance near 633 nm missed the measured one by 4 percentage points in the median, but by 19 to 28 in copper, TiN and AuAl₂, and in an earlier test by 38 in VN."}, "notes": ["The spectrum is that of independent particles, without local fields or spin–orbit coupling. The free electrons' damping isn't calculated, but taken as 0.1 eV. The transitions between bands are smeared by 0.1 eV, and their lifetimes, which would smooth peaks and dips, are left out.", "A reflectance is a flat surface's at normal incidence, and the colour is that of its mirror reflection in daylight. They and ε are means over polarisations. The film is free-standing and has that mean ε, and the sunlight is AM1.5G. The sphere is far smaller than the wavelength, and a value for a range is a mean over photon energy. The dip is the lowest clear local minimum from 390 to 750 nm, and its place is only rough.", "The lowest plasmon is taken as the first energy at which ε₁ rises through zero with an ε₂ under 2, or under 5 if that zero is sharp."], "values": {"unscreened_plasma_energy_of_free_electrons_eV": 0.61, "least_unscreened_plasma_energy_over_polarisations_eV": 0.34, "polarisation_of_plasmon_and_onset": "across c", "lowest_plasmon_eV": null, "interband_onset_eV": null, "reflectance_percent": {"450 nm": 11, "550 nm": 9, "633 nm": 18, "650 nm": 21}, "permittivity_at_633_nm": {"ε1": 1.2, "ε2": 3.1}, "dip_in_reflectance": {"wavelength_nm": 580, "reflectance_percent": 7}, "interband_ε2": {"0.5 eV": 2.1, "0.75 eV": 0.82, "1 eV": 0.54, "1.25 eV": 0.72, "1.5 eV": 2.8, "2 eV": 2.5, "3 eV": 0.99, "5 eV": 3.2}, "colour_CIELAB": {"L*": 37, "a*": 11, "b*": -3, "C*": 12}, "sunlight_absorbed_by_an_opaque_piece_percent": 84, "daylight_through_a_10_nm_film_percent": 84, "width_of_hyperbolic_range_eV": 0.0, "absorption_of_a_small_sphere_in_water_um2_per_um3": {"400 to 700 nm": 11, "700 to 1350 nm": 3.7}, "mean_interband_ε2_from_800_to_2500_nm": 1.1}, "structure": {"cell": {"a": 5.512, "c": 9.385}, "sites": [["Rb", "1a", 0, 0, 0], ["Rb", "4i", 0, 0.5, 0.2861], ["Pd", "1b", 0, 0, 0.5], ["Au", "1c", 0.5, 0.5, 0], ["O", "2g", 0, 0, 0.2821]], "relaxed_in": "r²SCAN+rVV10", "starting_structure": "a calculated one from the Alexandria database"}, "ground_state": {"method": "r²SCAN+rVV10", "program": "dft", "energy_above_hull_meV_per_atom": 57, "magnetic_order": "none"}, "notes_on_the_results": {"notes": ["The free electrons' plasma energy is 0.61 eV (0.7 across c and 0.3 along c). The plasmon is given for light polarised across c, where the crystal conducts best. That polarisation's ε₁ first rises through zero at 0.29 eV, but with an ε₂ of 5.9 that is too damped to count as a plasmon. That polarisation has no plasmon up to 20 eV.", "Up to 8 eV, the mean ε₂ of the transitions between bands has local peaks of 6.0 at 1.7 eV, 1.9 at 2.7 eV and 4.7 at 4.3 eV. For light polarised across c, the ε₂ of the transitions between bands is already over 1 at 0.3 eV, the lowest energy that is looked at, so no onset is given. But it falls under 1 higher up. Counting only energies below 5 eV, it stays there longest from 0.72 eV, and that stretch ends at 1.40 eV.", "Between 0.5 and 5 eV, a small sphere of it in water absorbs with its most prominent peak at 1.95 eV, where its cross-section for each volume is 21 μm² per μm³ and ε is 1.2 + 3.3i. By 5 eV that cross-section has risen further, to 52. The sphere's plasmon needs ε₁ near −3.5 and a small ε₂.", "The remaining notes are on the crystal's structure and ground state.", "Spin–orbit coupling takes the ground state's density of states at the Fermi level from 0.43 to 0.25 per eV per atom."]}, "run_times": {"this_property": ["r²SCAN+rVV10 single point with independent-particle optics (9 atoms, 192 k-points, 48-point k-mesh for the optics, 130 bands, k·p interpolation between the k-points): 85 s on 4 vCPUs (Intel Xeon)."]}}